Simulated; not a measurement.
{"material": "amorphous Si₈₅B₈Zr₇ oxynitride with 37% N", "family": "silicate glasses and oxynitrides", "design": {"base": "Si", "second": "B", "second_percent": 8, "third": "Zr", "third_percent": 7, "fourth": null, "fourth_percent": 0, "nitrogen": 37}, "nominal_atomic_percent": {"B": 3.01, "N": 23.06, "O": 39.26, "Si": 32.03, "Zr": 2.64}, "method": "One cell of this glass, which learned potentials quenched from the melt and DFT then relaxed. One cell's values scatter about the glass's. Springs kept the hot anions from pairing. So fast a quench leaves more disorder than a real glass has, and the composition may really crystallise or unmix. VASP then calculated the cells in r²SCAN+rVV10 at one k-point, without spin. A cell counts as relaxed if no force is over 0.15 eV/Å. A learned potential proposes how the ions follow a strain or a field, and directions in which it slides are pinned. That can leave one cell's modulus a fifth too high. The moduli are Voigt's averages, an upper bound. Neighbours are counted within 1.32 times the cation's usual distance to its three nearest anions, and their means are over the cations. The mean bond length averages each kind of bond's median. The formation energy is from the elements' crystals and molecules, whose runs had their own cutoff and k-meshes, with no correction. The electrons' responses are plain r²SCAN's. The spectrum is of independent electrons on a finer mesh, with the empty bands raised by HSE06's shift. Tauc's line is fitted where α is 30,000 to 200,000 per cm, and no gap is given where it ends well below the cells' lowest transitions. The index is at 633 nm, from ε∞ in a finite field, with that spectrum's dispersion.", "check_against_measurements": {"summary": "Against measurements on dense films and bulk glasses of oxides and oxynitrides, this method's mean error, and its root-mean-square error in a change, were: density 1% low and 5% (45 cases); Young's modulus 18% low and 21% (29 cases); index 1% high and 3% (34 cases); dielectric constant κ 3% low and 37% (76 cases); Tauc gap 13% low and 23% (31 cases, and 1 with no value). Over amorphous materials of all sorts, they were 1% high and 2% for 50 bond lengths, and 1% high and 13% for 53 coordination numbers. No formation energy or thermal conductivity was compared.", "properties": {"density": {"bar": "met", "least_change_taken_as_resolved": "12%"}, "Young's modulus": {"bar": "missed, with an error in a change of 21% (23% among films), against a bar of 11% and 64% for predicting no change", "least_change_taken_as_resolved": "26%"}, "refractive index": {"bar": "missed, with an error in a change of 4.1% among films, against a bar of 3.5% and 19% for predicting no change", "least_change_taken_as_resolved": "7%"}, "dielectric constant κ": {"bar": "missed, with an error in a change of 37% (45% among films), against a bar of 15% and 90% for predicting no change", "least_change_taken_as_resolved": "57%"}, "Tauc gap": {"bar": "missed, with an error in a change of 23%, against a bar of 9% and 39% for predicting no change", "least_change_taken_as_resolved": "26%"}, "mean bond length": {"bar": "missed, with an error in a change of 2.7% among films, against a bar of 2% and 22% for predicting no change", "least_change_taken_as_resolved": "4%"}, "mean coordination number": {"bar": "missed, with an error in a change of 13% (15% among films), against a bar of 10% and 69% for predicting no change", "least_change_taken_as_resolved": "17%"}}}, "caution": "Some of these results are doubtful; see the notes after them.", "atoms_in_the_cell": {"B": 3, "N": 23, "O": 38, "Si": 32, "Zr": 2}, "density_g_per_cm3": 2.439, "youngs_modulus_gpa": 87.928, "mean_coordination": 4.0, "mean_bond_length_angstrom": 1.701, "formation_energy_ev_per_atom": -2.112, "static_dielectric_constant": 5.13, "refractive_index": 1.654, "tauc_gap_ev": 3.771, "bulk_modulus_gpa": 51.299, "shear_modulus_gpa": 36.204, "electronic_dielectric_constant": 2.673, "hse06_gap_between_levels_at_gamma_ev": 2.242, "failures": [], "structure_from_the_learned_potential": {"cubic_cell_side_angstrom": 11.199, "positions_angstrom": {"B": [[5.461, 7.579, 3.894], [1.306, 5.649, 2.17], [5.487, 10.735, 9.549]], "N": [[1.616, 10.533, 10.921], [5.225, 2.441, 6.305], [10.465, 8.478, 6.329], [6.597, 10.008, 8.926], [4.734, 5.116, 2.169], [10.58, 9.126, 0.779], [3.527, 10.163, 4.154], [8.82, 7.983, 4.531], [6.118, 8.81, 4.466], [4.264, 6.924, 4.326], [2.668, 2.331, 7.572], [7.522, 1.3, 7.586], [2.421, 7.968, 10.281], [4.366, 7.553, 0.651], [2.054, 5.541, 3.425], [1.092, 10.922, 2.391], [8.363, 0.539, 10.231], [4.394, 10.127, 10.206], [9.134, 10.584, 6.243], [6.205, 6.669, 7.21], [2.143, 8.773, 1.807], [3.662, 0.035, 1.581], [6.336, 7.147, 2.816]], "O": [[3.893, 4.311, 4.773], [8.002, 8.412, 7.291], [7.563, 1.266, 5.154], [5.655, 10.894, 5.967], [8.955, 6.128, 6.725], [9.089, 2.6, 0.53], [8.901, 7.047, 0.762], [6.514, 6.23, 0.135], [4.61, 4.755, 8.655], [7.117, 2.919, 9.943], [9.466, 9.696, 8.913], [8.105, 6.816, 9.262], [10.911, 6.123, 4.956], [0.871, 0.544, 8.398], [2.568, 10.787, 6.742], [7.039, 3.933, 1.311], [0.43, 3.69, 4.867], [9.862, 2.139, 6.154], [9.769, 0.415, 1.554], [4.113, 8.774, 6.358], [8.669, 4.85, 10.659], [2.787, 1.306, 10.226], [2.038, 8.255, 5.462], [0.994, 1.22, 5.728], [1.773, 6.145, 1.022], [6.034, 3.323, 3.763], [5.763, 0.144, 3.236], [7.966, 9.151, 11.033], [10.211, 10.268, 3.807], [10.66, 1.628, 3.648], [8.178, 9.137, 2.295], [3.479, 6.336, 6.956], [3.93, 1.837, 3.837], [5.115, 2.302, 1.56], [5.603, 0.969, 9.396], [4.795, 7.695, 8.899], [0.027, 5.17, 2.459], [11.04, 1.36, 10.595]], "Si": [[2.641, 10.219, 2.609], [1.787, 1.0, 7.122], [9.421, 9.342, 7.368], [9.061, 8.664, 0.975], [8.053, 6.318, 10.822], [4.036, 8.342, 10.269], [0.851, 9.703, 1.041], [3.399, 7.36, 5.732], [9.606, 1.149, 0.13], [5.733, 3.691, 2.198], [4.756, 2.952, 4.743], [4.603, 1.097, 2.513], [10.772, 0.234, 2.825], [3.22, 11.111, 11.105], [3.737, 5.425, 3.585], [9.788, 7.032, 5.627], [5.281, 10.313, 4.382], [7.81, 6.764, 7.682], [2.59, 7.533, 0.697], [0.51, 5.061, 4.043], [7.939, 3.562, 0.028], [11.096, 2.196, 5.081], [7.259, 1.444, 9.274], [6.365, 1.232, 6.266], [9.69, 9.439, 5.024], [1.173, 0.674, 9.99], [5.511, 6.535, 1.383], [8.708, 1.036, 6.314], [2.849, 9.686, 5.646], [4.759, 6.211, 8.005], [8.125, 10.098, 9.783], [7.515, 8.25, 3.44]], "Zr": [[4.3, 2.753, 8.302], [5.979, 8.883, 7.295]]}}, "structure_relaxed_by_dft": {"cubic_cell_side_angstrom": 11.163, "positions_angstrom": {"B": [[5.447, 7.542, 3.876], [1.279, 5.621, 2.133], [5.483, 10.702, 9.499]], "N": [[1.62, 10.551, 10.88], [5.14, 2.398, 6.327], [10.432, 8.452, 6.307], [6.596, 9.984, 8.885], [4.719, 5.09, 2.171], [10.542, 9.128, 0.711], [3.528, 10.115, 4.132], [8.801, 7.951, 4.51], [6.112, 8.77, 4.45], [4.249, 6.894, 4.314], [2.556, 2.409, 7.482], [7.502, 1.344, 7.585], [2.397, 7.949, 10.211], [4.347, 7.509, 0.631], [2.038, 5.524, 3.387], [1.092, 10.895, 2.377], [8.333, 0.551, 10.213], [4.388, 10.085, 10.144], [9.121, 10.568, 6.242], [6.202, 6.617, 7.18], [2.125, 8.742, 1.773], [3.666, 0.037, 1.555], [6.324, 7.111, 2.795]], "O": [[3.83, 4.285, 4.771], [7.988, 8.377, 7.283], [7.526, 1.274, 5.153], [5.647, 10.849, 5.969], [8.95, 6.085, 6.707], [9.09, 2.595, 0.579], [8.869, 7.038, 0.792], [6.501, 6.189, 0.12], [4.596, 4.706, 8.645], [7.097, 2.929, 9.991], [9.456, 9.672, 8.906], [8.107, 6.782, 9.237], [10.88, 6.093, 4.923], [0.842, 0.545, 8.337], [2.592, 10.788, 6.718], [7.07, 3.948, 1.396], [0.465, 3.657, 4.841], [9.83, 2.164, 6.145], [9.744, 0.391, 1.535], [4.115, 8.752, 6.333], [8.684, 4.838, 10.663], [2.823, 1.311, 10.093], [2.023, 8.238, 5.463], [0.95, 1.144, 5.658], [1.744, 6.111, 0.982], [5.991, 3.313, 3.81], [5.761, 0.14, 3.235], [7.914, 9.122, 11.001], [10.196, 10.232, 3.799], [10.576, 1.637, 3.621], [8.164, 9.138, 2.295], [3.47, 6.303, 6.937], [3.898, 1.814, 3.821], [5.144, 2.296, 1.57], [5.586, 0.981, 9.37], [4.79, 7.652, 8.856], [0.002, 5.117, 2.439], [11.009, 1.385, 10.533]], "Si": [[2.635, 10.176, 2.586], [1.753, 1.018, 7.062], [9.412, 9.316, 7.36], [9.032, 8.658, 0.968], [8.047, 6.3, 10.798], [4.002, 8.294, 10.209], [0.847, 9.686, 1.007], [3.386, 7.333, 5.722], [9.587, 1.152, 0.128], [5.734, 3.685, 2.239], [4.693, 2.923, 4.77], [4.603, 1.087, 2.505], [10.737, 0.24, 2.811], [3.231, 11.083, 11.037], [3.717, 5.397, 3.576], [9.768, 7.002, 5.61], [5.281, 10.272, 4.382], [7.801, 6.721, 7.659], [2.56, 7.496, 0.644], [0.512, 5.03, 4.018], [7.944, 3.568, 0.096], [11.044, 2.183, 5.052], [7.237, 1.481, 9.269], [6.327, 1.243, 6.275], [9.66, 9.417, 5.017], [1.169, 0.684, 9.92], [5.491, 6.508, 1.367], [8.676, 1.054, 6.314], [2.846, 9.667, 5.632], [4.756, 6.155, 7.977], [8.102, 10.075, 9.757], [7.499, 8.215, 3.415]], "Zr": [[4.161, 2.705, 8.346], [5.963, 8.841, 7.295]]}}, "notes_on_the_results": {"known_limit": "Over the 6 cells of amorphous Si₈₅B₈Zr₇ oxynitride with 37% N, 3 of the 18 B atoms have only two neighbours. The learned potential's fast quench often leaves such atoms, so boron's coordination here, and the properties that depend on it, needn't be a real glass's."}, "run_times": ["melt and quench on the learned potential PET-MAD-S 1.6 (with VASP's single points, to correct its pressure), 6 runs (98 to 101 atoms): 6,243 to 6,964 s each on 4 vCPUs (AMD EPYC).", "r²SCAN+rVV10 relaxation in VASP, 6 runs (98 to 101 atoms): 185 to 614 s each on 16 vCPUs (AMD EPYC, Intel Xeon).", "r²SCAN response to a field in VASP, 4 runs (98 to 101 atoms): 1,007 to 1,824 s each on 16 vCPUs (AMD EPYC, Intel Xeon).", "r²SCAN+rVV10 force constants in VASP, 4 runs (98 to 101 atoms): 478 to 560 s each on 16 vCPUs (AMD EPYC, Intel Xeon).", "r²SCAN+rVV10 elastic constants in VASP, 6 runs (98 to 101 atoms): 780 to 989 s each on 16 vCPUs (AMD EPYC, Intel Xeon).", "HSE06 levels in VASP, 4 runs (98 to 101 atoms): 125 to 198 s each on 16 vCPUs (AMD EPYC).", "r²SCAN optical spectrum in VASP, 4 runs (98 to 101 atoms): 435 to 600 s each on 16 vCPUs (AMD EPYC, Intel Xeon).", "r²SCAN response to a field in VASP (again, by damped steps, as the Born charges had missed their sum rule) (98 atoms): 3,623 s on 16 vCPUs (AMD EPYC)."]}